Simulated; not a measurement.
{"formula": "MgPdAu2", "space_group": "I-4m2", "property": "relaxed structure and formation energy", "method": {"name": "r²SCAN", "program": "dft", "known_error": "On alloys and other crystals with few anions or none in our tests, it missed measured formation enthalpies by 0.05 eV per atom and volumes by 1.5% on average. Its competing phases and elements may have used any of our builds. Put on one zero, their energies agreed within 0.13 meV per atom in nine of ten, but about one magnetic run in fifty ended in another state."}, "notes": ["A learned potential took the relaxation's first steps, and DFT finished it. No distortion of lower symmetry was looked for, except any that an order of spins or orbitals brings, so the crystal may be unstable against one.", "The values with spin–orbit coupling rest on a further run, with no atom moved. All the others leave it out.", "The hull is built from a list of measured and predicted phases of these elements, in the same method. Most of those were relaxed by a learned potential and then loosely by DFT, which in a few left the potential's cell as it was.", "In our tests the cohesive energies of 22 transition metals missed by 0.4 eV per atom on average, and a compound carries its elements' errors in proportion.", "The states at the Fermi level are averaged over about 0.1 eV.", "A label such as Au1 counts that element's sites, in the structure's order.", "The formation energy is relative to hcp Mg, fcc Pd (ferromagnetic in r²SCAN, unlike the real metal; the moments lower that metal by about 10 meV per Pd atom) and fcc Au."], "structure": {"cell": {"a": 4.041, "c": 8.091}, "sites": [["Mg", "2a", 0, 0, 0], ["Pd", "2c", 0, 0.5, 0.25], ["Au", "2b", 0, 0, 0.5], ["Au", "2d", 0, 0.5, 0.75]], "relaxed_in": "r²SCAN", "before_relaxation": {"source": "a calculated one from the Alexandria database", "space_group": "I-4m2", "cell": {"a": 4.08, "c": 8.166}, "sites": [["Mg", "2a", 0, 0, 0], ["Pd", "2c", 0, 0.5, 0.25], ["Au", "2b", 0, 0, 0.5], ["Au", "2d", 0, 0.5, 0.75]]}}, "values": {"formation_energy_eV_per_atom": -0.503, "energy_above_hull_meV_per_atom": 33, "cohesive_energy_eV_per_atom": 3.67, "band_gap_eV": 0.0, "states_at_fermi_level_per_eV_per_atom": 0.23, "unenhanced_sommerfeld_coefficient_mJ_per_K2_per_mol_of_atoms": 0.55, "density_g_per_cm3": 13.19, "volume_Å3_per_atom": 16.51, "magnetic_order": "none", "formation_energy_with_spin_orbit_eV_per_atom": -0.51, "band_gap_with_spin_orbit_eV": 0.0, "states_at_fermi_level_with_spin_orbit_per_eV_per_atom": 0.24, "dimensions_of_bonding": 3, "is_polar": false, "nearest_neighbours_Å": {"Mg–Au": 2.86, "Pd–Au": 2.86}, "neighbours": {"Mg": "8 Au at 2.86 Å and 4 Pd at 2.86 Å [cuboctahedron]", "Pd": "8 Au at 2.86 Å and 4 Mg at 2.86 Å [cuboctahedron]", "Au1": "4 Mg at 2.86 Å, 4 Pd at 2.86 Å and 4 Au at 2.86 Å [cuboctahedron]", "Au2": "4 Pd at 2.86 Å, 4 Mg at 2.86 Å and 4 Au at 2.86 Å [cuboctahedron]"}, "lowest_mixture_of_other_formulas": [{"formula": "Mg2Pd3Au3", "space_group": "Pmmm", "share_of_atoms": 0.5, "formation_energy_eV_per_atom": -0.554, "structure_is_from": "OQMD"}, {"formula": "Mg2PdAu5", "space_group": "Pbam", "share_of_atoms": 0.5, "formation_energy_eV_per_atom": -0.458, "structure_is_from": "Alexandria"}], "energy_above_that_mixture_meV_per_atom": 3}, "notes_on_the_results": {"notes": ["The crystal lies 33 meV per atom above another structure of this formula, one from Alexandria in space group P4/mmm. That structure has a formation energy of −0.536 eV per atom and 16.4 Å³ per atom, and is listed with 4 atoms in its primitive cell. On its own mesh of k-points, that structure's gap is zero in r²SCAN.", "No lower state came from starting with parallel spins."]}, "run_times": {"relaxation_and_ground_state": ["The learned potential PET-MAD, first guess at the structure, which DFT may not use (4 atoms): 9 s on 4 vCPUs (AMD EPYC).", "r²SCAN single point, 4 runs (4 atoms): from 7 s (128 k-points, spin-polarised) to 15 s (432 k-points, spin-polarised, light settings) on 4 vCPUs, summing to 45 s.", "r²SCAN relaxation (4 atoms, 600 k-points, 6 steps): 15 s on 4 vCPUs (Intel Xeon).", "r²SCAN relaxation (4 atoms, 3,200 k-points, 6 steps): 10 s on 16 vCPUs (AMD EPYC).", "r²SCAN single point with band energies (4 atoms, 800 k-points, bands at 278 k-points): 40 s on 4 vCPUs (Intel Xeon).", "r²SCAN single point with density of states (4 atoms, 2,025 k-points): 27 s on 4 vCPUs (Intel Xeon).", "r²SCAN+SOC single point with density of states (4 atoms, 2,025 k-points): 16 s on 16 vCPUs (AMD EPYC).", "Together these used 16 vCPU-minutes."]}}